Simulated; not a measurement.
{"formula": "KI", "space_group": "Fm-3m", "property": "the electronic and static permittivities, Born charges and optical vibrations at Γ", "method": {"name": "the dielectric response, starting from the crystal as relaxed in PBEsol", "program": "our DFT code", "run_in": "PBEsol", "as_run": ["Our DFT code calculated the response to a field and the vibrations at Γ by perturbation theory in PBEsol, for the relaxed crystal."], "by_quantity": ["birefringence: PBEsol, of the electrons alone, at long wavelengths; in size", "refractive index: PBEsol, of the electrons alone, at long wavelengths"], "in_general": "Perturbation theory gives the electronic permittivity and, except in most magnets, the Born charges. Where it can't take the ground state's functional, another stands in. Harmonic vibrations give the ions' part. Against measurements, r²SCAN's electronic permittivity was typically 5% off (HSE06's 2%), at worst 31% high or 66% low, and the top frequency 3%. Across 120 crystals, r²SCAN's static permittivity was typically 4% off below 20, and 21% above. Our DFT code gives the electrons' response and force constants. A repeat uses VASP. Our own scripts take slopes where runs give only forces or Berry phases, impose symmetry and sum rules, find the modes, and apply Gonze and Lee's formulas."}, "notes": ["Our DFT code calculated the response to a field and the vibrations at Γ by perturbation theory in PBEsol, for the relaxed crystal."], "structure": {"cell": {"a": 7.007}, "sites": [["K", "4a", 0, 0, 0], ["I", "4b", 0.5, 0.5, 0.5]], "relaxed_in": "PBEsol", "starting_structure": "a measured one from the Crystallography Open Database"}, "values": {"electronic_permittivity": 2.95, "static_permittivity": 5.5, "refractive_index": 1.718, "birefringence": 0, "lowest_optical_vibration_at_Γ_in_cm⁻¹": 99, "highest_vibration_at_Γ_without_the_longitudinal_shift_in_cm⁻¹": 99, "highest_vibration_at_Γ_with_the_longitudinal_shift_in_cm⁻¹": 135}, "notes_on_the_results": {"notes": ["Electronic permittivity ε∞, with the ions held: 2.95. Well below the gap and above the vibrations, the mean gives a refractive index of 1.718.", "Born charges in e, as means over directions: K +1.13, I −1.13.", "Static permittivity, with the ions free and the cell held: 5.46. The ions' part comes from the vibration at 99 cm⁻¹, whose kinetic energy is 76% K and 24% I.", "Optical vibrations at Γ, without the longitudinal shift, in cm⁻¹: 99* (×3). Those marked * are infrared-active. With the field that a long polar wave brings, the highest frequency in any direction is 135 cm⁻¹."]}, "run_times": {"this_calculation": ["Our DFT code, PBEsol DFPT Γ-point phonons, permittivity and Born charges with their ground state (2 atoms, 5×5×5 k-mesh, 6×6×6 k-mesh for the field's response in a reduced basis): 11 s on 4 vCPUs (Intel Xeon)."]}}